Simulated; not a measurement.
{"formula": "Y2MnInC", "space_group": "P4/mmm", "property": "orbital make-up of the electronic states", "method": {"name": "r²SCAN, with Löwdin's projections of the states", "program": "our DFT code", "known_error": "In our tests on 61 crystals, our DFT code and VASP agreed within 0.05 eV on a centre and 1 point on a share nine times in ten, but another choice of orbitals often changes a share by 10 to 60% of itself, and typically moves a centre by 0.1 eV, or by 0.3 for an early metal's d and 0.7 for a metal's p."}, "notes": ["Our DFT code projects the states on free atoms' orbitals, made orthogonal by Löwdin's method, and our own script averages over energy, so counts and shares are approximate.", "A shell's centre is the mean energy of the middle 80% of its filled states, over all its element's atoms, and its marks are the means around their 10% and 90% points. Its count includes its share of the bonds, so a formally empty shell has one too.", "Energies are from the Fermi level, and states are counted down to −12 eV, or −17 for Y 4d, In 5s, In 5p and C 2p. A shell may have gaps between its marks, so its centre is a mean and needn't be a level. Weight in a distant band can pull a mark far out, and the centre too.", "Densities of states are of both spins, and are converged to about 5%, except beside narrow peaks and in dips. Those at the Fermi level are averaged over about 0.1 eV, so beside a steep edge they take in its tail.", "The rest of the states lies in shells that aren't named, such as most elements' outer s, or in no orbital, as between the atoms. Most metals' empty p shells aren't projected on, so their neighbours' counts and shares take in part of that weight.", "The d shell of Y is wide enough to take in part of the neighbours' states, so its weight in the filled states and at the Fermi level can be too high.", "These states are calculated without spin–orbit coupling, which would split In 5p.", "The remaining notes are on the crystal's structure and ground state.", "r²SCAN can give a metal moments that are too large, or that the real one lacks, and can choose the wrong order."], "structure": {"cell": {"a": 5, "c": 4.038}, "sites": [["Y", "2e", 0, 0.5, 0.5], ["Mn", "1a", 0, 0, 0], ["In", "1c", 0.5, 0.5, 0], ["C", "1b", 0, 0, 0.5]], "relaxed_in": "r²SCAN", "starting_structure": "a calculated one from the Alexandria database"}, "values": {"filled_shells": {"Y 4d": {"electrons_per_atom": 2.1, "centre_eV": -2.31, "lower_mark_eV": null, "upper_mark_eV": -0.4}, "Mn 3d": {"electrons_per_atom": 5.4, "centre_eV": -3.11, "lower_mark_eV": -4.3, "upper_mark_eV": -1.3}, "In 5s": {"electrons_per_atom": 1.2, "centre_eV": -5.86, "lower_mark_eV": -6.6, "upper_mark_eV": -3.6}, "In 5p": {"electrons_per_atom": 2.5, "centre_eV": -1.76, "lower_mark_eV": -3.9, "upper_mark_eV": -0.5}, "C 2p": {"electrons_per_atom": 3.5, "centre_eV": -2.73, "lower_mark_eV": -4.6, "upper_mark_eV": -1.1}}, "states_at_the_fermi_level_per_eV_per_atom": 0.38, "mean_states_per_eV_per_atom_in_ranges_from_the_fermi_level": {"−1.5 to 0 eV": 0.6, "−0.3 to 0 eV": 0.45, "0 to 0.3 eV": 0.33, "0 to 1.5 eV": 0.53}, "shares_at_the_fermi_level_percent": {"Y 4d": 52, "In 5p": 20, "Mn 3d": 15, "C 2p": 6, "In 5s": 1, "the rest": 7}, "states_at_the_fermi_level_per_eV_per_atom_of_its_element": {"Y 4d": 0.5, "Mn 3d": 0.29, "In 5s": 0.011, "In 5p": 0.39, "C 2p": 0.11}}, "ground_state": {"method": "r²SCAN", "program": "our DFT code", "energy_above_hull_meV_per_atom": 0, "magnetic_order": "antiferromagnetic"}, "notes_on_the_results": {"notes": ["Part of Y 4d lies far down, among the s bands, which pull its lower mark down to −7.0 eV, so that isn't given as a value.", "Within 1.5 eV of the Fermi level the density of states, per eV and atom and averaged over about 0.1 eV, is highest (1.06) at −1.20 eV. It stays above half of that from −2.43 to −0.93 eV, which reaches beyond those 1.5 eV. Within 1.5 eV of the Fermi level it is lowest (0.29) at +0.30 eV."]}, "run_times": {"this_property": ["Our DFT code, r²SCAN single point with density of states (10 atoms, 245 k-points, 1,352-point k-mesh for the density of states, spin-polarised): 13 s on 16 vCPUs (AMD EPYC)."]}}